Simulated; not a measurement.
{"formula": "Rb2ZnPH", "space_group": "P2_1/m", "property": "refractive index and optical absorption", "method": {"name": "r²SCAN+rVV10 by independent particles, moved to HSE06's gap, without excitons, local fields, phonons or spin–orbit coupling", "program": "dft", "known_error": "In our tests on 54 crystals with direct gaps over 1.2 eV, it missed the refractive index measured below the gap by 3% on average, while Abbe numbers were about a quarter too high, and absorption near the edge was often only half the measured."}, "notes": ["The onsets share the error of HSE06's gap. In our tests on 150 semiconductors to which it gave 1 to 4 eV, HSE06 missed the measured gap by 0.3 eV on average, and was up to about 1 eV too narrow in ionic ones.", "Coordinates of k are in the reciprocal axes of the conventional cell.", "The remaining notes are on the crystal's structure and ground state.", "The gap in r²SCAN+rVV10 is typically 20 to 30% too narrow, by our tests."], "structure": {"cell": {"a": 7.071, "b": 4.059, "c": 9.776, "beta": 109.84}, "sites": [["Rb", "2e", 0.1852, 0.25, 0.4056], ["Rb", "2e", 0.2202, 0.25, 0.9509], ["Zn", "2e", 0.5332, 0.25, 0.7524], ["P", "2e", 0.6345, 0.25, 0.2851], ["H", "2e", 0.789, 0.25, 0.8216]], "relaxed_in": "r²SCAN+rVV10", "starting_structure": "a calculated one from the Alexandria database"}, "values": {"refractive_index_at_long_wavelengths": 2.23, "electronic_permittivity": 4.96, "refractive_index_at_589_nm": 2.5, "refractive_index_at_589_nm_by_polarisation": {"along c": 2.21, "perpendicular to the bc plane": 2.37, "along b": 2.87}, "birefringence_at_long_wavelengths": 0.41, "birefringence_at_589_nm": 0.66, "abbe_number": null, "onset_of_direct_absorption_at_1_per_μm_eV": 2.7, "onset_above_band_gap_eV": 0.16, "onset_of_direct_absorption_at_10_per_μm_eV": 2.76, "direct_absorption_at_589_nm_per_μm": 0, "efficiency_of_an_ideal_solar_cell_0.5_μm_thick_by_direct_absorption_percent": 8.2}, "ground_state": {"method": "r²SCAN+rVV10", "program": "dft", "energy_above_hull_meV_per_atom": 30, "magnetic_order": "none"}, "notes_on_the_results": {"notes": ["Every transition is moved up by 0.45 eV, which makes the least direct gap 2.69 eV, as in HSE06. The band gap in HSE06 is 2.54 eV, and without phonons nothing is absorbed between the two.", "The transition across r²SCAN+rVV10's least direct gap, at a point near k = (0.3, 0, −0.25), is weak: its Kane energy 2|p|²/m is 0.11 eV, as a mean over polarisations. The first transition at that point whose mean Kane energy is 1 eV or more lies 0.17 eV higher. But absorption is strong just above that gap, so the transition across the least direct gap doesn't describe the edge.", "Some polarisation reaches 1 per μm at 2.69 eV, and at 2.81 eV all of them do, a spread of 0.12 eV. The first polarisation lies along b and the last nearly perpendicular to the bc plane, 90° apart.", "Up to 10 eV, the mean ε₂, smoothed by 0.1 eV, has peaks of 4.9 at 2.9 eV, 6.7 at 4.1 eV and 4.4 at 7.4 eV.", "The mean index rises by 0.3883 from 656 to 486 nm, for an Abbe number of 3.9, which doesn't count, since the crystal absorbs at or near those wavelengths.", "Sunlight (AM1.5G) offers 5.7 mA/cm² above the band gap of 2.54 eV, of which a film 500 nm thick on a mirror, with no reflection at its front, absorbs 4.0 by direct transitions. With only the radiative loss of a perfect absorber with that gap, a film's efficiency would be 8.2%."]}, "run_times": {"this_property": ["HSE06 single point with band energies (10 atoms, 36 k-points, bands at 9 k-points): 11 s on 16 vCPUs (AMD EPYC).", "r²SCAN+rVV10 single point with independent-particle optics (10 atoms, 60 k-points, 84 bands, k·p interpolation between the k-points): 42 s on 4 vCPUs (Intel Xeon).", "r²SCAN+rVV10 single point with independent-particle optics (10 atoms, 60 k-points, 1 k-point for the optics, 19 empty bands): 29 s on 4 vCPUs (Intel Xeon).", "Together these used 7.7 vCPU-minutes."]}}